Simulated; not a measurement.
{"material": "amorphous Si₈₉B₁₁ oxynitride with 87% N", "family": "silicate glasses and oxynitrides", "design": {"base": "Si", "second": "B", "second_percent": 11, "third": null, "third_percent": 0, "fourth": null, "fourth_percent": 0, "nitrogen": 87}, "nominal_atomic_percent": {"B": 4.67, "N": 50.06, "O": 7.48, "Si": 37.79}, "method": "One cell of this glass, which learned potentials quenched from the melt and DFT then relaxed. One cell's values scatter about the glass's. Springs kept the hot anions from pairing. So fast a quench leaves more disorder than a real glass has, and the composition may really crystallise or unmix. VASP then calculated the cells in r²SCAN+rVV10 at one k-point, without spin. A cell counts as relaxed if no force is over 0.15 eV/Å. A learned potential proposes how the ions follow a strain or a field, and directions in which it slides are pinned. That can leave one cell's modulus a fifth too high. The moduli are Voigt's averages, an upper bound. Neighbours are counted within 1.32 times the cation's usual distance to its three nearest anions, and their means are over the cations. The mean bond length averages each kind of bond's median. The formation energy is from the elements' crystals and molecules, whose runs had their own cutoff and k-meshes, with no correction. The electrons' responses are plain r²SCAN's. The spectrum is of independent electrons on a finer mesh, with the empty bands raised by HSE06's shift. Tauc's line is fitted where α is 30,000 to 200,000 per cm, and no gap is given where it ends well below the cells' lowest transitions. The index is at 633 nm, from ε∞ in a finite field, with that spectrum's dispersion.", "check_against_measurements": {"summary": "Against measurements on dense films and bulk glasses of oxides and oxynitrides, this method's mean error, and its root-mean-square error in a change, were: density 1% low and 5% (45 cases); Young's modulus 18% low and 21% (29 cases); index 1% high and 3% (34 cases); dielectric constant κ 3% low and 37% (76 cases); Tauc gap 13% low and 23% (31 cases, and 1 with no value). Over amorphous materials of all sorts, they were 1% high and 2% for 50 bond lengths, and 1% high and 13% for 53 coordination numbers. No formation energy or thermal conductivity was compared.", "properties": {"density": {"bar": "met", "least_change_taken_as_resolved": "12%"}, "Young's modulus": {"bar": "missed, with an error in a change of 21% (23% among films), against a bar of 11% and 64% for predicting no change", "least_change_taken_as_resolved": "26%"}, "refractive index": {"bar": "missed, with an error in a change of 4.1% among films, against a bar of 3.5% and 19% for predicting no change", "least_change_taken_as_resolved": "7%"}, "dielectric constant κ": {"bar": "missed, with an error in a change of 37% (45% among films), against a bar of 15% and 90% for predicting no change", "least_change_taken_as_resolved": "57%"}, "Tauc gap": {"bar": "missed, with an error in a change of 23%, against a bar of 9% and 39% for predicting no change", "least_change_taken_as_resolved": "26%"}, "mean bond length": {"bar": "missed, with an error in a change of 2.7% among films, against a bar of 2% and 22% for predicting no change", "least_change_taken_as_resolved": "4%"}, "mean coordination number": {"bar": "missed, with an error in a change of 13% (15% among films), against a bar of 10% and 69% for predicting no change", "least_change_taken_as_resolved": "17%"}}}, "atoms_in_the_cell": {"B": 4, "N": 50, "O": 7, "Si": 38}, "density_g_per_cm3": 2.963, "youngs_modulus_gpa": 248.186, "mean_coordination": 3.929, "mean_bond_length_angstrom": 1.715, "formation_energy_ev_per_atom": -1.241, "bulk_modulus_gpa": 167.636, "shear_modulus_gpa": 99.017, "failures": [], "structure_from_the_learned_potential": {"cubic_cell_side_angstrom": 10.257, "positions_angstrom": {"B": [[8.217, 0.319, 1.869], [0.345, 0.319, 0.523], [2.741, 3.809, 6.767], [3.645, 6.753, 5.431]], "N": [[3.75, 4.907, 2.698], [2.434, 6.068, 9.208], [2.947, 2.433, 2.885], [2.542, 3.55, 0.103], [4.855, 7.74, 9.229], [8.133, 1.243, 8.274], [0.346, 10.134, 9.372], [7.906, 7.074, 2.573], [6.158, 5.386, 7.866], [6.819, 3.74, 5.556], [5.12, 6.463, 5.54], [5.823, 2.23, 3.841], [5.533, 0.306, 9.396], [3.336, 9.961, 7.821], [7.056, 8.758, 5.356], [3.18, 6.626, 6.748], [3.479, 7.466, 1.466], [9.634, 0.038, 1.63], [2.104, 9.669, 2.931], [4.32, 9.161, 5.2], [0.627, 1.672, 4.095], [6.614, 8.823, 0.773], [6.935, 4.316, 2.136], [1.498, 1.062, 0.909], [0.353, 2.945, 1.728], [9.476, 8.346, 6.619], [4.646, 5.165, 0.043], [0.498, 0.712, 6.757], [8.693, 4.109, 7.698], [8.072, 1.239, 5.188], [2.904, 9.346, 10.153], [0.48, 5.862, 6.941], [5.43, 7.64, 3.212], [7.116, 8.752, 8.172], [7.093, 3.533, 9.81], [8.783, 3.486, 3.731], [7.3, 1.269, 1.173], [9.513, 5.447, 1.818], [2.927, 0.871, 5.361], [7.182, 6.291, 10.231], [4.579, 0.133, 1.921], [9.715, 9.53, 4.326], [3.909, 4.205, 7.517], [2.574, 3.453, 5.408], [7.471, 9.806, 2.92], [5.008, 2.693, 1.267], [5.725, 0.937, 6.695], [8.023, 6.375, 6.315], [10.054, 2.48, 9.269], [1.657, 3.687, 7.768]], "O": [[0.019, 3.068, 5.957], [3.045, 6.897, 4.204], [1.622, 8.778, 5.45], [1.348, 8.173, 8.102], [1.157, 4.548, 3.544], [0.339, 7.886, 2.255], [9.947, 6.569, 4.402]], "Si": [[2.758, 9.579, 4.584], [0.116, 4.2, 7.208], [10.057, 4.14, 2.71], [9.56, 6.82, 2.853], [2.674, 3.949, 3.746], [3.909, 4.003, 1.15], [3.76, 6.731, 10.149], [1.381, 1.783, 2.521], [6.472, 1.971, 5.478], [4.013, 6.644, 2.863], [0.313, 9.387, 2.855], [9.387, 2.284, 4.741], [4.677, 5.69, 7.042], [6.792, 8.308, 2.387], [8.045, 9.895, 4.49], [7.414, 4.867, 6.784], [1.559, 1.911, 5.563], [3.227, 9.248, 1.576], [6.56, 7.846, 9.63], [0.223, 9.481, 5.888], [9.892, 0.977, 8.286], [4.134, 0.204, 6.389], [6.23, 5.031, 9.517], [7.813, 5.723, 1.525], [6.702, 0.286, 8.1], [5.565, 8.015, 4.885], [5.966, 0.168, 0.8], [1.806, 6.69, 7.731], [8.393, 2.896, 8.872], [4.277, 9.403, 9.124], [4.56, 1.766, 2.655], [7.033, 3.646, 3.763], [1.052, 2.65, 0.228], [6.685, 2.9, 1.086], [7.793, 8.054, 6.753], [9.662, 6.744, 5.979], [1.869, 9.526, 8.792], [2.796, 4.396, 8.906]]}}, "structure_relaxed_by_dft": {"cubic_cell_side_angstrom": 10.252, "positions_angstrom": {"B": [[8.21, 0.321, 1.875], [0.331, 0.308, 0.531], [2.741, 3.803, 6.759], [3.64, 6.754, 5.43]], "N": [[3.755, 4.904, 2.694], [2.426, 6.058, 9.203], [2.948, 2.431, 2.886], [2.547, 3.535, 0.098], [4.852, 7.734, 9.222], [8.13, 1.238, 8.27], [0.339, 10.123, 9.375], [7.909, 7.077, 2.576], [6.154, 5.381, 7.866], [6.815, 3.747, 5.55], [5.124, 6.474, 5.546], [5.815, 2.24, 3.841], [5.527, 0.312, 9.389], [3.336, 9.967, 7.812], [7.054, 8.759, 5.36], [3.172, 6.614, 6.744], [3.478, 7.464, 1.457], [9.618, 0.032, 1.632], [2.107, 9.653, 2.935], [4.332, 9.168, 5.184], [0.623, 1.671, 4.095], [6.614, 8.825, 0.775], [6.934, 4.318, 2.136], [1.484, 1.048, 0.92], [0.348, 2.939, 1.728], [9.473, 8.34, 6.621], [4.635, 5.156, 0.031], [0.513, 0.708, 6.768], [8.685, 4.106, 7.692], [8.069, 1.241, 5.186], [2.903, 9.349, 10.142], [0.473, 5.855, 6.946], [5.428, 7.638, 3.202], [7.106, 8.747, 8.167], [7.091, 3.534, 9.804], [8.788, 3.506, 3.739], [7.294, 1.273, 1.182], [9.511, 5.444, 1.807], [2.917, 0.865, 5.359], [7.168, 6.292, 10.237], [4.566, 0.139, 1.913], [9.716, 9.528, 4.333], [3.91, 4.199, 7.508], [2.571, 3.448, 5.404], [7.462, 9.808, 2.925], [5.009, 2.692, 1.267], [5.721, 0.941, 6.692], [8.018, 6.373, 6.309], [10.054, 2.476, 9.263], [1.655, 3.682, 7.764]], "O": [[0.019, 3.06, 5.959], [3.048, 6.903, 4.197], [1.629, 8.768, 5.454], [1.355, 8.178, 8.085], [1.169, 4.555, 3.529], [0.341, 7.884, 2.246], [9.948, 6.562, 4.398]], "Si": [[2.76, 9.563, 4.58], [0.112, 4.19, 7.211], [10.059, 4.142, 2.705], [9.563, 6.813, 2.844], [2.681, 3.948, 3.745], [3.902, 3.992, 1.15], [3.749, 6.726, 10.138], [1.377, 1.78, 2.528], [6.467, 1.972, 5.475], [4.012, 6.642, 2.852], [0.309, 9.382, 2.859], [9.38, 2.286, 4.734], [4.674, 5.684, 7.036], [6.794, 8.311, 2.389], [8.042, 9.892, 4.491], [7.406, 4.87, 6.783], [1.558, 1.904, 5.562], [3.223, 9.249, 1.575], [6.559, 7.847, 9.631], [0.23, 9.472, 5.894], [9.889, 0.969, 8.283], [4.132, 0.208, 6.375], [6.225, 5.031, 9.517], [7.812, 5.725, 1.525], [6.693, 0.287, 8.095], [5.573, 8.01, 4.876], [5.958, 0.174, 0.798], [1.798, 6.686, 7.73], [8.39, 2.894, 8.866], [4.273, 9.4, 9.112], [4.558, 1.764, 2.652], [7.036, 3.651, 3.759], [1.056, 2.638, 0.233], [6.681, 2.901, 1.084], [7.792, 8.051, 6.751], [9.656, 6.74, 5.977], [1.868, 9.534, 8.779], [2.805, 4.384, 8.898]]}}, "run_times": ["melt and quench on the learned potential PET-MAD-S 1.6 (with VASP's single points, to correct its pressure), 6 runs (97 to 101 atoms): 4,628 to 10,215 s each on 4 vCPUs (AMD EPYC, Intel Xeon).", "r²SCAN+rVV10 relaxation in VASP, 6 runs (97 to 101 atoms): 220 to 420 s each on 16 vCPUs (AMD EPYC, Intel Xeon).", "r²SCAN response to a field in VASP, 4 runs (97 to 101 atoms): 523 to 797 s each on 16 vCPUs (AMD EPYC, Intel Xeon).", "r²SCAN+rVV10 force constants in VASP, 4 runs (97 to 101 atoms): 372 to 592 s each on 16 vCPUs (AMD EPYC, Intel Xeon).", "r²SCAN+rVV10 elastic constants in VASP, 6 runs (97 to 101 atoms): 273 to 778 s each on 16 vCPUs (AMD EPYC, Intel Xeon).", "HSE06 levels in VASP, 4 runs (97 to 101 atoms): 113 to 167 s each on 16 vCPUs (AMD EPYC, Intel Xeon).", "r²SCAN optical spectrum in VASP, 4 runs (97 to 101 atoms): 277 to 470 s each on 16 vCPUs (AMD EPYC, Intel Xeon)."]}